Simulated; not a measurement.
{"formula": "Mg5CdO6", "space_group": "C2/m", "property": "band gap", "method": {"name": "HSE06, without phonons or spin–orbit coupling, but for the values that name the coupling", "program": "dft"}, "notes": ["Coordinates of k are in the reciprocal axes of the conventional cell."], "values": {"band_gap_eV": 4.55, "gap_type": "indirect", "valence_top_at": "zone-boundary point k = (0, 1, 0)", "conduction_bottom_at": "Γ", "least_direct_gap_eV": 5.01, "least_direct_gap_at": "Γ", "band_gap_with_spin_orbit_eV": 4.55}, "structure": {"cell": {"a": 5.284, "b": 9.145, "c": 5.275, "beta": 109.63}, "sites": [["Mg", "2a", 0, 0, 0], ["Mg", "4g", 0, 0.3331, 0], ["Mg", "4h", 0, 0.1675, 0.5], ["Cd", "2d", 0, 0.5, 0.5], ["O", "4i", 0.2371, 0, 0.7657], ["O", "8j", 0.2373, 0.1761, 0.2434]], "relaxed_in": "r²SCAN", "starting_structure": "a calculated one from the Alexandria database"}, "ground_state": {"method": "r²SCAN", "program": "dft", "energy_above_hull_meV_per_atom": 55, "band_gap_eV": 3.66, "magnetic_order": "none"}, "notes_on_the_results": {"notes": ["Spin–orbit coupling doesn't change the gap in r²SCAN on this structure, and so is taken not to change HSE06's."], "on_the_method": {"known_error": "In our tests on crystals other than halides to which it gave 4 to 6 eV, HSE06 missed 14 measured band gaps by 0.4 eV on average, nearly always too narrow, and 28 edges of absorption by as much, either way."}}, "run_times": {"this_property": ["HSE06 single point with band energies (12 atoms, 36 k-points, bands at 2 k-points): 13 s on 16 vCPUs (AMD EPYC).", "r²SCAN+SOC single point with band energies (12 atoms, 100 k-points, with a search for the band edges over many further k-points): 9 s on 16 vCPUs (AMD EPYC).", "Together these used 5.9 vCPU-minutes.", "Of these, the runs added for a study of the band edges with spin–orbit coupling (methods run: r²SCAN+SOC) used 2.4 vCPU-minutes.", "A calculation may also rest on runs that weren't added for it."]}}